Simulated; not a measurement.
{"formula": "Li2Ga2Te3Se", "space_group": "C2", "property": "spin–orbit splittings at the band edges", "method": {"name": "r²SCAN with spin–orbit coupling", "program": "dft", "known_error": "In our tests on 11 semiconductors with no atom heavier than tellurium, r²SCAN's split-off energies were typically 5% under the measured ones (in Carrier and Wei, arXiv:cond-mat/0403409), while its gaps are usually too narrow, and its spin splittings have had only one test against measurement (Sakano et al., arXiv:1205.3005)."}, "notes": ["The bands, and so the gap, were made self-consistent with spin–orbit coupling, with no atom moved.", "Coordinates of k are in the reciprocal axes of the conventional cell.", "The remaining notes are on the crystal's structure and ground state.", "The gap in r²SCAN+rVV10 is typically 20 to 30% too narrow, by our tests.", "With spin–orbit coupling a gap in r²SCAN+rVV10 is usually too narrow, so it needn't be nearer the real one than the gap without."], "structure": {"cell": {"a": 12.929, "b": 6.269, "c": 6.158, "beta": 117.24}, "sites": [["Li", "4c", 0.1136, 0, 0.8467], ["Ga", "4c", 0.1227, 0.5284, 0.3822], ["Te", "2a", 0, 0.2904, 0], ["Te", "4c", 0.2494, 0.2726, 0.7417], ["Se", "2b", 0, 0.7437, 0.5]], "relaxed_in": "r²SCAN+rVV10", "starting_structure": "a calculated one from the Open Quantum Materials Database"}, "values": {"r²SCAN_gap_without_the_coupling_eV": 2.19, "r²SCAN_gap_with_the_coupling_eV": 2.01, "valence_top_at": "near k = (0.01, 0.01, 0.01)", "conduction_bottom_at": "near k = (0.5, 0.48, −0.48)", "valence_split_off_energy_eV": 0.76, "valence_spin_splitting_meV": 6, "valence_spin_splitting_coefficient_α_eV_Å": 0.19, "conduction_spin_splitting_meV": 31, "conduction_spin_splitting_coefficient_α_eV_Å": 0.52}, "ground_state": {"method": "r²SCAN+rVV10", "program": "dft", "energy_above_hull_meV_per_atom": 6, "magnetic_order": "none"}, "notes_on_the_results": {"notes": ["Without the coupling, the valence edge at Γ has three levels within 264 meV. With it, the second pair of levels there lies 179 meV lower than the first, and the third 876 meV lower. That fits one threefold level which the crystal field has split, with a split-off energy of 761 meV, though the levels' orbitals weren't examined.", "Without the coupling, the conduction edge isn't a threefold level that lies clear of the other bands, so it gets no split-off energy.", "Spins at the valence edge: the band's two branches lie 6.5 meV apart. The edge lies 0.019 Å⁻¹ from Γ, where time reversal makes them meet, and under 1 meV higher than the band there. Near Γ they part by 2αk, with a linear coefficient α of 0.19 eV Å roughly across [1 0 −2] and 0.05 along it. The spins mix Rashba's pattern with Dresselhaus's. Their component along any one axis makes up at most 64% of their squared length, with each direction of k weighted by its splitting squared. But the spin–orbit field that splits the branches keeps less to one axis than the spins do, since they follow it more fully along some axes than along others. The field's share, which is the largest α² over the sum of α² along α's three principal axes, is 54%, and counts as the overall share. Rashba's pattern makes up 25% of the spins' squared length, with the same weights.", "Spins at the conduction edge: the band's two branches lie 31 meV apart. The edge lies 0.032 Å⁻¹ from the zone-boundary point k = (0.5, 0.5, −0.5), where time reversal makes them meet, and 7.1 meV lower than the band there. Near that point they part by 2αk, with a linear coefficient α of 0.52 eV Å roughly along [0 3 −2], 0.21 roughly along [1 0 1], and 0.13 at right angles to both. The spins mix Rashba's pattern with a radial one. Their component along any one axis makes up at most 86% of their squared length, with each direction of k weighted by its splitting squared. The points that are equivalent to it, or nearly, have other axes, and over them all the share is 66%. Rashba's pattern makes up 34% of the spins' squared length, with the same weights."]}, "run_times": {"this_property": ["r²SCAN single point, 2 runs (8 atoms): 6 s (48 k-points) and 13 s (180 k-points) on 4 vCPUs (AMD EPYC).", "r²SCAN single point with band energies, 2 runs (8 atoms, 48 k-points): 9 s (bands at 40 k-points) and 18 s (bands at 106 k-points) on 4 vCPUs (AMD EPYC).", "r²SCAN+SOC single point with band energies (8 atoms, 48 k-points, with a search for the band edges over many further k-points): 29 s on 16 vCPUs (AMD EPYC).", "Together these used 11 vCPU-minutes."]}}